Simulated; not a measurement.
{"formula": "MnMoO4", "space_group": "P2/c", "property": "relaxed structure and ground state", "method": {"name": "HSEsol", "program": "dft", "in_general": "The crystal is relaxed with density functional theory in a plane-wave PAW code, using HSEsol, a hybrid of PBEsol with a quarter of exact exchange at short range, with spin. DFT starts from a learned potential's guess (PET-MAD or PET-OMat) where that lies near the starting structure, and from the starting structure too where the guess goes far. A few collinear magnetic orders are tried wherever a moment survives, and the relaxation keeps the starting symmetry unless such an order lowers it. All this is at 0 K, for perfectly ordered crystals, without zero-point energy, spin–orbit coupling, a Hubbard U or long-range dispersion forces. Here r²SCAN relaxes each crystal first and searches its magnetic orders. HSEsol then relaxes it again on a coarser k-mesh, and its energy is corrected to the usual mesh by the change that r²SCAN shows between the two. In HSE06, where we tested it, that leaves an error of about 2 meV per atom in an insulator, and up to 20 in a metal. Where both functionals give a crystal no moments and a gap of over 0.15 eV, and r²SCAN shows that the coarser mesh displaces its structure, that is corrected in the same way.", "caveats": ["HSEsol keeps HSE06's screening length, which HSE06's authors chose partly by its agreement with 13 solids' measured band gaps, and this crystal may have been among them.", "This is the dense wolframite form. The usual form is in C2/m, and is calculated apart."]}, "structure": {"cell": {"a": 4.758, "b": 5.71, "c": 4.896, "beta": 90.63}, "sites": [["Mn", "2e", 0, 0.1885, 0.25], ["Mo", "2f", 0.5, 0.686, 0.25], ["O", "4g", 0.2487, 0.1253, 0.6023], ["O", "4g", 0.288, 0.3974, 0.0543]], "relaxed_in": "HSEsol", "starting_structure": "a calculated one from the Materials Project", "before_relaxation": {"space_group": "P2/c", "cell": {"a": 4.749, "b": 5.729, "c": 4.951, "beta": 90.59}, "sites": [["Mn", "2e", 0, 0.182, 0.25], ["Mo", "2f", 0.5, 0.6852, 0.25], ["O", "4g", 0.2451, 0.1232, 0.6006], ["O", "4g", 0.2846, 0.3942, 0.0577]]}}, "values": {"volume_Å3_per_atom": 11.09, "density_g_per_cm3": 5.36, "formation_energy_eV_per_atom": -2.068, "band_gap_eV": 2.6, "least_direct_gap_eV": 2.71, "magnetic_order": "antiferromagnetic", "net_spin_moment_μB_per_formula_unit": 0.0, "largest_atomic_spin_moment_μB": 4.09}, "notes_on_the_results": {"notes": ["Relaxed MnMoO₄: space group P2/c, 12 atoms in the primitive cell, 11.09 Å³ per atom, 5.36 g/cm³", "Neighbours: Mn has 6 O (2 at 2.06, 2 at 2.11 and 2 at 2.27 Å) [MnO₆ octahedron, uneven bonds, angles 76 to 109°]. Mo has 6 O (2 at 1.76, 2 at 1.87 and 2 at 2.15 Å) [MoO₆ octahedron, uneven bonds, angles 73 to 104°]. O1 has 1 Mo at 1.76 Å and 2 Mn at 2.11 and 2.27 Å. O2 has 2 Mo at 1.87 and 2.15 Å and 1 Mn at 2.06 Å. The shortest Mo–Mo distance is 3.24 Å, Mn–Mn 3.26 Å and Mn–Mo 3.47 Å.", "Formation energy: −2.068 eV per atom, from antiferromagnetic δ-Mn (space group Im-3m, not its usual form), bcc Mo (space group Im-3m) and O₂ molecules.", "Magnetism: antiferromagnetic, with no net moment. Spins are parallel out to 4.32 Å, and opposed in all of the Mn–Mn pairs at 4.76 Å and in none at 4.90 Å. The spins form alternating (100) layers, 4.8 Å apart. The moments within atomic spheres, whose radii are about 0.4 of each atom's shortest bond and so grow with it, are Mn ±4.09 μB. r²SCAN searched the magnetic orders from 12 collinear starts, and its best with opposed spins was then relaxed in HSEsol, as were parallel spins. In HSEsol it lies 18.5 meV per Mn below them. In r²SCAN itself, the best order with opposed spins lies 35 meV per Mn below parallel spins.", "r²SCAN had relaxed the crystal to 11.17 Å³ per atom.", "Band gap (HSEsol): 2.60 eV, indirect. The least direct gap is 2.71 eV. That is in the zone of the magnetic cell, which is twice as large as the crystal's primitive cell and folds its bands. On this structure r²SCAN's gap is 1.46 eV, and its least direct gap is 1.55 eV."]}, "run_times": {"this_calculation": ["r²SCAN single point, 21 runs (spin-polarised): from 6 s (12 atoms, 96 k-points, light settings) to 73 s (24 atoms, 144 k-points) on 4 vCPUs, summing to 7.7 min.", "r²SCAN single point, 2 runs (spin-polarised): 12 s (24 atoms, 144 k-points) and 21 s (12 atoms, 300 k-points) on 16 vCPUs (AMD EPYC).", "r²SCAN relaxation, 2 runs (spin-polarised): 39 s (24 atoms, 36 k-points, 6 steps) and 46 s (12 atoms, 72 k-points, 7 steps) on 4 vCPUs.", "r²SCAN relaxation (12 atoms, 150 k-points, spin-polarised, 2 steps): 3 s on one H100 GPU.", "HSEsol single point, 4 runs (spin-polarised): from 84 s (12 atoms, 48 k-points) to 4.1 min (24 atoms, 24 k-points) on 16 vCPUs, summing to 9.8 min.", "PBEsol+U single point, 2 runs (spin-polarised): 5 s (12 atoms, 3×3×3 k-mesh) and 9 s (24 atoms, 12 k-points) on 4 vCPUs (Intel Xeon 6975P-C).", "HSEsol relaxation, 2 runs (spin-polarised): 7.0 min (12 atoms, 48 k-points, 7 steps) and 14 min (24 atoms, 24 k-points, 9 steps) on 16 vCPUs (AMD EPYC).", "r²SCAN single point with band energies, 4 runs (24 atoms, 144 k-points, spin-polarised): from 17 s (bands at 50 k-points) to 29 s (bands at 94 k-points) on 16 vCPUs (AMD EPYC), summing to 80 s.", "HSEsol single point with band energies (24 atoms, 30 k-points, bands at 6 k-points, spin-polarised): 5.8 min on 16 vCPUs (AMD EPYC).", "Together these used 11 vCPU-hours and 3 s of an H100."]}}